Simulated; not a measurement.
{"formula": "Mn2Ga2Se5", "space_group": "P-3m1", "property": "relaxed structure and formation energy", "method": {"name": "r²SCAN+rVV10", "program": "dft", "known_error": "On layered crystals in our tests, it missed measured formation enthalpies by 0.08 eV per atom and volumes by 1.9% on average. Its competing phases and elements may have used one too. Put on one zero, their energies agreed within 0.13 meV per atom in nine of ten, but about one magnetic run in fifty ended in another state."}, "notes": ["A learned potential took the relaxation's first steps, and DFT finished it. No distortion of lower symmetry was looked for, except any that an order of spins or orbitals brings, so the crystal may be unstable against one.", "The hull is built from a list of measured and predicted phases of these elements, in the same method. Most of those were relaxed by a learned potential and then loosely by DFT, which in a few left the potential's cell as it was.", "In our tests the cohesive energies of 22 transition metals missed by 0.4 eV per atom on average, and a compound carries its elements' errors in proportion.", "A label such as Se1 counts that element's sites, in the structure's order.", "Our list of phases has no other structure of this formula, so none was compared.", "Its gap is called direct or indirect in the zone of the magnetic cell, which is twice as large as the crystal's primitive cell and folds its bands.", "r²SCAN+rVV10 can choose the wrong magnetic order, or give one to a crystal that really has none."], "caution": "Some of these results are doubtful; see the notes after them.", "values": {"formation_energy_eV_per_atom": -0.787, "energy_above_hull_meV_per_atom": 19, "cohesive_energy_eV_per_atom": 3.73, "band_gap_eV": 0.16, "gap_is_direct": false, "least_direct_gap_eV": 0.41, "density_g_per_cm3": 5.2, "volume_Å3_per_atom": 22.87, "magnetic_order": "antiferromagnetic", "kind_of_order_is_decided_in_this_method": true, "net_moment_μB_per_formula_unit": 0.0, "dimensions_of_bonding": 2, "is_polar": false, "nearest_neighbours_Å": {"Ga–Se": 2.32, "Mn–Se": 2.62}, "neighbours": {"Mn": "6 Se (3 at 2.62 and 3 at 2.73 Å) [MnSe₆ octahedron, angles 88 to 95°]", "Ga": "4 Se (1 at 2.32 and 3 at 2.48 Å) [GaSe₄ tetrahedron, angles 102 to 116°]", "Se1": "6 Mn at 2.73 Å", "Se2": "3 Ga at 2.48 Å", "Se3": "1 Ga at 2.32 Å and 3 Mn at 2.62 Å"}, "shortest_distances_of_other_pairs_Å": {"Mn–Mn": 3.85, "Ga–Ga": 3.86}, "lowest_mixture_of_other_formulas": [{"formula": "MnGa2Se4", "space_group": "I-4", "share_of_atoms": 0.778, "formation_energy_eV_per_atom": -0.77, "structure_is_from": "the Materials Project"}, {"formula": "MnSe", "space_group": "P6_3/mmc", "share_of_atoms": 0.222, "formation_energy_eV_per_atom": -0.93, "structure_is_from": "the Materials Project"}], "energy_above_that_mixture_meV_per_atom": 19}, "structure": {"cell": {"a": 3.856, "c": 15.985}, "sites": [["Mn", "2d", "1/3", "2/3", 0.0983], ["Ga", "2d", "1/3", "2/3", 0.6702], ["Se", "1a", 0, 0, 0], ["Se", "2d", "1/3", "2/3", 0.3979], ["Se", "2d", "1/3", "2/3", 0.8153]], "relaxed_in": "r²SCAN+rVV10", "before_relaxation": {"source": "a calculated one, made by putting other elements into a structure from the Materials Project or the Crystallography Open Database and relaxing it with the learned potential PET-OMat", "space_group": "P-3m1", "cell": {"a": 3.904, "c": 16.782}, "sites": [["Mn", "2d", "1/3", "2/3", 0.0945], ["Ga", "2d", "1/3", "2/3", 0.6829], ["Se", "1a", 0, 0, 0], ["Se", "2d", "1/3", "2/3", 0.383], ["Se", "2d", "1/3", "2/3", 0.8253]]}}, "notes_on_the_results": {"notes": ["Through its 6 Se, Mn shares edges with 9 Mn, and corners with 3 Mn (Mn–Se–Mn 180°) and 3 Ga. Through its 4 Se, Ga shares corners with 3 Mn and 6 Ga (Ga–Se–Ga 102°).", "The strongest bonds, judged by their lengths, form layers, and the shortest contact between those is Se–Se at 3.95 Å.", "The formation energy is relative to antiferromagnetic δ-Mn (lower in r²SCAN+rVV10 than its usual form), α-Ga and trigonal Se.", "In its magnetic order, a distortion shifts atoms by up to 0.02 Å, which is averaged out in the structure that is given.", "Calculated moments can open a gap as narrow as this crystal's in one that is really a metal, as r²SCAN's do in TaSe₂, though a real gap may also be wider."]}, "run_times": {"relaxation_and_ground_state": ["r²SCAN+rVV10 single point, 7 runs (spin-polarised): from 9 s (9 atoms, 72 k-points) to 53 s (18 atoms, 150 k-points, light settings) on 4 vCPUs, summing to 3.1 min.", "r²SCAN+rVV10 single point, 6 runs (spin-polarised, light settings): from 4 s (9 atoms, 300 k-points) to 21 s (36 atoms, 72 k-points) on 16 vCPUs (AMD EPYC), summing to 65 s.", "r²SCAN+rVV10 relaxation, 2 runs (spin-polarised): 5 s (18 atoms, 48 k-points, 7 steps) and 5 s (9 atoms, 225 k-points, 9 steps) on one H100 GPU.", "r²SCAN+rVV10 relaxation, 2 runs (spin-polarised): 12 s (9 atoms, 441 k-points, 3 steps) and 16 s (18 atoms, 96 k-points, 2 steps) on 16 vCPUs (AMD EPYC).", "r²SCAN+rVV10 single point with band energies (18 atoms, 96 k-points, bands at 110 k-points, spin-polarised): 4 s on one H100 GPU.", "r²SCAN+rVV10 single point with band energies (18 atoms, 96 k-points, bands at 21 k-points, spin-polarised): 16 s on 16 vCPUs (AMD EPYC).", "Together these used 42 vCPU-minutes and 15 s of an H100."]}}